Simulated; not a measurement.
{"formula": "Rb2TaPd3S6", "space_group": "Fmmm", "property": "relaxed structure and formation energy", "method": {"name": "r²SCAN", "program": "dft", "known_error": "On compounds other than oxides and halides in our tests, it missed measured formation enthalpies by 0.06 eV per atom and volumes by 1.6% on average. Its competing phases and elements may have used any of our builds. Put on one zero, their energies agreed within 0.13 meV per atom in nine of ten, but about one magnetic run in fifty ended in another state."}, "notes": ["A learned potential took the relaxation's first steps, and DFT finished it. No distortion of lower symmetry was looked for, except any that an order of spins or orbitals brings, so the crystal may be unstable against one.", "The values with spin–orbit coupling rest on a further run, with no atom moved. All the others leave it out.", "The hull is built from a list of measured and predicted phases of these elements, in the same method. Most of those were relaxed by a learned potential and then loosely by DFT, which in a few left the potential's cell as it was.", "In our tests the cohesive energies of 22 transition metals missed by 0.4 eV per atom on average, and a compound carries its elements' errors in proportion.", "The states at the Fermi level are averaged over about 0.1 eV.", "A label such as Rb1 counts that element's sites, in the structure's order.", "Our list of phases has no other structure of this formula, so none was compared."], "structure": {"cell": {"a": 9.553, "b": 14.644, "c": 16.631}, "sites": [["Rb", "8f", 0.25, 0.25, 0.25], ["Rb", "8h", 0, 0.1832, 0], ["Pd", "8g", 0.3318, 0, 0], ["Pd", "16n", 0.1664, 0, 0.1646], ["Ta", "8i", 0, 0, 0.3342], ["S", "16m", 0, 0.1041, 0.2164], ["S", "32p", 0.1731, 0.1054, 0.3938]], "relaxed_in": "r²SCAN", "before_relaxation": {"source": "a guess, made by putting other elements into another crystal's structure, and relaxing or resizing it with learned potentials", "space_group": "Fmmm", "cell": {"a": 9.552, "b": 14.672, "c": 16.609}, "sites": [["Rb", "8f", 0.25, 0.25, 0.25], ["Rb", "8h", 0, 0.182, 0], ["Pd", "8g", 0.3346, 0, 0], ["Pd", "16n", 0.1683, 0, 0.1657], ["Ta", "8i", 0, 0, 0.3339], ["S", "16m", 0, 0.1035, 0.215], ["S", "32p", 0.1742, 0.1049, 0.3934]]}}, "values": {"formation_energy_eV_per_atom": -0.981, "energy_above_hull_meV_per_atom": 7, "cohesive_energy_eV_per_atom": 4.27, "band_gap_eV": 0.0, "states_at_fermi_level_per_eV_per_atom": 0.44, "unenhanced_sommerfeld_coefficient_mJ_per_K2_per_mol_of_atoms": 1.04, "density_g_per_cm3": 4.93, "volume_Å3_per_atom": 24.23, "magnetic_order": "none", "formation_energy_with_spin_orbit_eV_per_atom": -0.978, "band_gap_with_spin_orbit_eV": 0.0, "states_at_fermi_level_with_spin_orbit_per_eV_per_atom": 0.44, "dimensions_of_bonding": 3, "is_polar": false, "nearest_neighbours_Å": {"Pd–S": 2.35, "Ta–S": 2.47, "Rb–S": 3.25}, "neighbours": {"Rb1": "8 S (4 at 3.25 and 4 at 3.28 Å)", "Rb2": "10 S (4 at 3.76, 2 at 3.78 and 4 at 3.93 Å)", "Pd1": "4 S at 2.35 Å, 3 Pd (2 at 3.16 and 1 at 3.21 Å) and 2 Ta at 3.19 Å [PdS₄ square, angles 82 to 98°]", "Pd2": "4 S (2 at 2.36 and 2 at 2.38 Å), 3 Pd (1 at 3.16, 1 at 3.18 and 1 at 3.26 Å) and 2 Ta at 3.19 and 3.24 Å [PdS₄ square, angles 80 to 99°]", "Ta": "6 S (4 at 2.47 and 2 at 2.48 Å) and 6 Pd (4 at 3.19 and 2 at 3.24 Å) [TaS₆ trigonal prism]", "S1": "2 Pd at 2.36 Å, 1 Ta at 2.48 Å and 3 Rb (2 at 3.25 and 1 at 3.78 Å)", "S2": "2 Pd at 2.35 and 2.38 Å, 1 Ta at 2.47 Å and 3 Rb (1 at 3.28, 1 at 3.76 and 1 at 3.93 Å)"}, "lowest_mixture_of_other_formulas": [{"formula": "PdS", "space_group": "P4_2/m", "share_of_atoms": 0.466, "formation_energy_eV_per_atom": -0.467, "structure_is_from": "the Materials Project"}, {"formula": "Rb3TaS4", "space_group": "Pnma", "share_of_atoms": 0.419, "formation_energy_eV_per_atom": -1.506, "structure_is_from": "the Materials Project"}, {"formula": "RbTa3S6", "space_group": "P-62m", "share_of_atoms": 0.096, "formation_energy_eV_per_atom": -1.383, "structure_is_from": "our own calculations"}, {"formula": "TaPd8", "space_group": "I4/mmm", "share_of_atoms": 0.019, "formation_energy_eV_per_atom": -0.328, "structure_is_from": "OQMD"}], "energy_above_that_mixture_meV_per_atom": 7}, "notes_on_the_results": {"notes": ["Through its 4 S, each Pd shares edges with 2 Pd and 2 Ta. Through its 6 S, Ta shares edges with 6 Pd. That count leaves out Rb.", "The formation energy is relative to bcc Rb, fcc Pd (ferromagnetic in r²SCAN, unlike the real metal; the moments lower that metal by about 10 meV per Pd atom), bcc Ta and orthorhombic S₈.", "The relaxed crystal is itself among the listed phases, one built by analogy with a form of Rb₂Pd₃US₆.", "No lower state came from starting with parallel or opposed spins. The first, coarse run had moments, which died in the relaxation.", "Its Fermi level lies about 0.5 eV above a gap of about 1.1 eV, with 2 electrons between them for every 24 atoms."]}, "run_times": {"relaxation_and_ground_state": ["The learned potential PET-MAD, first guess at the structure, which DFT may not use (24 atoms): 11 s on 4 vCPUs (Intel Xeon).", "r²SCAN single point (24 atoms, 16 k-points, spin-polarised): 38 s on 4 vCPUs (Intel Xeon).", "r²SCAN single point, 9 runs (light settings): from 10 s (24 atoms, 4×4×4 k-mesh) to 59 s (48 atoms, 32 k-points, spin-polarised) on 16 vCPUs, summing to 4.2 min.", "r²SCAN relaxation, 3 runs (24 atoms): from 51 s to 1.7 min (both of those: 72 k-points, spin-polarised, 7 steps) on 16 vCPUs (Intel Xeon), summing to 3.5 min.", "r²SCAN single point with band energies (24 atoms, 72 k-points, bands at 71 k-points): 40 s on 16 vCPUs (Intel Xeon).", "r²SCAN single point with density of states (24 atoms, 32 k-points, 256-point k-mesh for the density of states): 10 s on 16 vCPUs (AMD EPYC).", "r²SCAN+SOC single point with density of states (24 atoms, 32 k-points, 256-point k-mesh for the density of states): 59 s on 16 vCPUs (Intel Xeon).", "Together these used 2.6 vCPU-hours."]}}